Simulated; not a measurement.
{"formula": "Nb2Co5ZnB2", "space_group": "P4/mbm", "property": "altermagnetism and spin splitting", "method": {"name": "r²SCAN", "program": "dft", "known_error": "Its classing of a given order agreed with a second analysis for all 137 antiferromagnets in our tests, so it is as sure as the calculated order and structure."}, "notes": ["The remaining notes are on the crystal's structure and ground state.", "r²SCAN puts the magnetic metals Cr, Fe and Co too low in energy beside many of their compounds, so one that has been made can seem unstable, most of all where that element is among its competing phases.", "r²SCAN can give a metal moments that are too large, or that the real one lacks, and can choose the wrong order."], "values": {"is_altermagnet": false, "largest_spin_moment_within_a_sphere_μB": 1.01, "best_other_order_less_best_altermagnet_meV_per_magnetic_atom": -15}, "structure": {"cell": {"a": 8.752, "c": 2.86}, "sites": [["Nb", "4g", 0.1771, 0.6771, 0], ["Co", "2c", 0, 0.5, 0.5], ["Co", "8j", 0.068, 0.2216, 0.5], ["Zn", "2a", 0, 0, 0], ["B", "4g", 0.3791, 0.8791, 0]], "relaxed_in": "r²SCAN", "starting_structure": "a calculated one from the Alexandria database"}, "ground_state": {"method": "r²SCAN", "program": "dft", "energy_above_hull_meV_per_atom": 54, "magnetic_order": "antiferromagnetic"}, "notes_on_the_results": {"notes": ["In the calculated order, spins are parallel out to 2.60 Å, and opposed in all of the Co1–Co1 pairs at 2.86 Å and in half of the Co2–Co2 pairs at 2.86 Å. An element's sites are numbered as they come in the structure. The real crystal's pattern can be another.", "It isn't an altermagnet, since a translation takes one spin's atoms to the other's, which makes the two spins' bands the same at every k-point. Of the orders that were searched, the best altermagnet lies 15 meV per Co higher. That compares the best order of each sort on the structure and k-points of the search's rougher runs, and so leaves out what each gains by relaxing."]}}